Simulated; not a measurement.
{"formula": "ScSbO4", "space_group": "Cmmm", "property": "Seebeck coefficient against doping and temperature", "of": {"carriers": "electrons"}, "method": {"name": "Boltzmann equation at a constant relaxation time, on r²SCAN's bands with spin–orbit coupling", "program": "The DFT code and BoltzTraP2 26.3.1", "known_error": "In our only tests with gaps over 1 eV in r²SCAN, on three oxides and TiCoSb, whose gaps reach 2.2 eV, it fell short of all 14 measured coefficients, typically by a third."}, "notes": ["BoltzTraP2 interpolated the bands from 151 k-points that symmetry leaves distinct, and misses further points near the edges by about 1 meV.", "Each mass is that of one parabolic band with as many electrons and the same conductivity or Seebeck coefficient.", "The values without an axis are for grains of all orientations side by side.", "While one sign of carrier conducts, the coefficient depends on how the relaxation time changes with energy, and not on its length. The second set of values has scattering in proportion to the density of states, which in doped crystals missed measurements by more, nearly always falling short, and sometimes had the wrong sign.", "Doping only moves the Fermi level in the static crystal's bands, which is crude at 10²¹ per cm³. Phonon drag and polarons are left out, and whether the crystal can be so doped or so heated isn't calculated.", "The remaining notes are on the crystal's structure and ground state.", "The gap in r²SCAN is typically 20 to 30% too narrow, by our tests."], "caution": "Some of these results are doubtful; see the notes after them.", "structure": {"cell": {"a": 6.598, "b": 6.88, "c": 3.136}, "sites": [["Sc", "2a", 0, 0, 0], ["Sb", "2c", 0.5, 0, 0.5], ["O", "4h", 0.205, 0, 0.5], ["O", "4i", 0, 0.3129, 0]], "relaxed_in": "r²SCAN", "starting_structure": "a calculated one, made by putting other elements into a structure from the Materials Project or the Crystallography Open Database and relaxing it with the learned potential PET-OMat"}, "values": {"net_doping_per_cm3": [1e+18, 1e+19, 1e+20, 1e+21], "seebeck_coefficient_microvolt_per_K": {"300 K": [-370, -184, -55, null], "600 K": [-462, -268, -105, null], "900 K": [-518, -322, -146, null]}, "seebeck_coefficient_with_scattering_by_density_of_states_microvolt_per_K": {"300 K": [-320, -141, -31, null], "600 K": [-410, -218, -65, null], "900 K": [-462, -267, -95, null]}, "seebeck_coefficient_by_axis_microvolt_per_K": {"a": {"300 K": [-371, -184, -56, null], "600 K": [-464, -270, -107, null], "900 K": [-522, -326, -150, null]}, "b": {"300 K": [-367, -180, -51, null], "600 K": [-455, -261, -96, null], "900 K": [-506, -310, -131, null]}, "c": {"300 K": [-371, -184, -56, null], "600 K": [-464, -270, -107, null], "900 K": [-521, -325, -150, null]}}, "conductivity_over_relaxation_time_1e18_per_ohm_m_s": {"300 K": [0.074, 0.73, 6.7, null], "600 K": [0.071, 0.7, 6.6, null], "900 K": [0.068, 0.67, 6.4, null]}, "conductivity_over_relaxation_time_by_axis_1e18_per_ohm_m_s": {"a": {"300 K": [0.087, 0.86, 8.1, null], "600 K": [0.084, 0.83, 8.0, null], "900 K": [0.081, 0.81, 7.8, null]}, "b": {"300 K": [0.049, 0.48, 4.1, null], "600 K": [0.046, 0.45, 4.0, null], "900 K": [0.042, 0.41, 3.7, null]}, "c": {"300 K": [0.085, 0.84, 7.9, null], "600 K": [0.082, 0.82, 7.8, null], "900 K": [0.08, 0.79, 7.6, null]}}, "fermi_level_above_the_conduction_band_bottom_eV": {"300 K": [-0.04, 0.03, 0.19, null], "600 K": [-0.15, -0.02, 0.18, null], "900 K": [-0.27, -0.09, 0.15, null]}, "conductivity_mass_in_electron_masses": {"300 K": [0.38, 0.39, 0.42, null], "600 K": [0.4, 0.4, 0.43, null], "900 K": [0.42, 0.42, 0.44, null]}, "seebeck_mass_in_electron_masses": {"300 K": [0.38, 0.39, 0.4, null], "600 K": [0.39, 0.39, 0.41, null], "900 K": [0.4, 0.41, 0.42, null]}, "highest_power_factor_over_relaxation_time_1e10_W_per_m_K2_s": {"300 K": 2.6, "600 K": 7.4, "900 K": 15}, "doping_at_that_power_factor_per_cm3": {"300 K": 2e+19, "600 K": 7e+19, "900 K": 6e+20}, "seebeck_coefficient_at_that_power_factor_microvolt_per_K": {"300 K": -133, "600 K": -129, "900 K": -71}, "with_a_coefficient_of_at_least_100_microvolt_per_K": {"highest_power_factor_over_relaxation_time_1e10_W_per_m_K2_s": {"900 K": 14}, "doping_at_that_power_factor_per_cm3": {"900 K": 2e+20}, "seebeck_coefficient_at_that_power_factor_microvolt_per_K": {"900 K": -121}}, "gap_of_these_bands_eV": 2.36}, "ground_state": {"method": "r²SCAN", "program": "dft", "energy_above_hull_meV_per_atom": 0, "magnetic_order": "none"}, "notes_on_the_results": {"notes": ["The bands have a gap of 2.36 eV, against a gap of 2.35 eV without spin–orbit coupling.", "Within 0.3 eV of their bottom, the conduction bands have minima at Γ (one valley).", "A null Seebeck coefficient at one doping is where the Fermi level would lie over 0.5 eV beyond the gap, which wasn't calculated.", "The highest power factor is sought among the dopings of 10¹⁷ to 10²¹ per cm³ that give the coefficient the carriers' own sign, and leave the Fermi level within 0.5 eV of the gap. At 900 K it is still rising at one of those limits. At 900 K its coefficient is under 100 μV/K in size, so the carriers' own conduction of heat would leave a poor thermoelectric."]}, "run_times": {"this_property": ["r²SCAN+SOC single point with band energies (6 atoms, 128 k-points, bands at 97 k-points): 9 s on 16 vCPUs (AMD EPYC).", "r²SCAN+SOC single point with band energies, 2 runs (6 atoms, 128 k-points): 12 s (bands at 49 k-points) and 12 s (bands at 29 k-points) on 4 vCPUs (AMD EPYC).", "BoltzTraP2, band interpolation and Boltzmann transport (6 atoms, 5 bands, 151 irreducible k-points): 6 s on 4 vCPUs (AMD EPYC).", "BoltzTraP2, band interpolation and search for valleys (6 atoms, 5 bands, 151 irreducible k-points): 3 s on 4 vCPUs (AMD EPYC).", "Together these used 4.6 vCPU-minutes."]}}